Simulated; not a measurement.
{"formula": "ZnInGaO4", "space_group": "R3m", "property": "point defect", "of": {"defect": "Gd on Zn's site"}, "method": {"name": "r²SCAN supercell at one k-point, searched from several starting structures in PBEsol, relaxed in VASP, given its energies by single points in our DFT code, corrected for its size, and set against HSE06's band edges, with VASP's changes of energy in a larger supercell of 175 atoms, with the 4f electrons of Gd held in the core, as many as Gd³⁺ has, but only in VASP", "program": "VASP 6.6.1 for the supercells' structures, with our DFT code for their energies, our DFT code for the band edges and the permittivity, and pydefect 0.10.1 for the correction", "known_error": "This sort of defect wasn't checked systematically, but donors' levels deeper than 0.1 eV were 0.4 eV from measured ones on average, and anion vacancies' 0.6 eV; any level at which the 4f shell of Gd gains or loses an electron is missing, and so is any charge that needs one; formation energies were 0.5 eV off for Schottky and Frenkel pairs, nearly all in halides, and a like calculation of neutral oxygen vacancies was 0.8 eV off; those tests had no larger supercell. All those tests but the oxygen vacancies' had VASP's energies for the supercells, and not our DFT code's. The cells weren't relaxed again in our DFT code, which would usually change the energies only slightly."}, "notes": ["Charges from +1 to −1 were calculated, in a supercell of 63 atoms whose images lie 9.9 Å apart. There, at one mean-value k-point, away from Γ, VASP relaxed eleven defect structures with PBEsol, and then, with r²SCAN, the best at each charge that the defect held. A relaxation stops, often at its first step in the second functional, once it is predicted to gain under 4 meV more in the first or 8 meV in the second, and that gain is counted. One that runs out of steps may have up to 50 meV left. The size correction (after Kumagai and Oba) uses a static permittivity of 9.4 to 13.0 by axis.", "The remaining notes are on the crystal's structure and ground state.", "The gap of an oxide of Zn, Cd, In or tetravalent Sn in r²SCAN is often half the real one."], "caution": "Some of these results are doubtful; see the notes after them.", "structure": {"cell": {"a": 3.311, "c": 25.764}, "sites": [["Zn", "3a", 0, 0, 0], ["In", "3a", 0, 0, 0.2157], ["Ga", "3a", 0, 0, 0.4316], ["O", "3a", 0, 0, 0.0977], ["O", "3a", 0, 0, 0.3553], ["O", "3a", 0, 0, 0.5074], ["O", "3a", 0, 0, 0.9235]], "relaxed_in": "r²SCAN", "starting_structure": "a calculated one from the Materials Project"}, "values": {"host_band_gap_eV": 3.01, "stable_charges": [1, 0], "further_charges_may_be_stable": true, "transition_levels": [{"charges": "+1/0", "above_valence_band_eV": 2.98, "below_conduction_band_eV": 0.03, "kind": "shallow donor"}], "formation_energy_with_fermi_level_at_valence_band_top_eV": {"+1": -1.85, "0": 1.13}, "formation_energy_with_fermi_level_in_mid_gap_eV": -0.34, "growth_for_these_energies": {"favours_the_defect": "most", "chemical_potentials_from_elements_at_0_K_eV": {"Gd": -4.85, "Zn": -0.21}, "in_equilibrium_with": ["the phases into which the crystal would decompose, in its place", "solid In₂O₃ from the Materials Project", "solid ZnO from the Materials Project", "solid ZnGa₂O₄ from the Materials Project", "solid InO from Alexandria", "solid Gd₃Ga₅O₁₂ from the Materials Project"]}}, "ground_state": {"method": "r²SCAN", "program": "our DFT code", "energy_above_hull_meV_per_atom": 22, "magnetic_order": "none"}, "notes_on_the_results": {"notes": ["Aligned by the mean electrostatic potential, HSE06's valence-band top lies 0.96 eV below r²SCAN's, and its conduction-band bottom 0.29 eV above r²SCAN's, whose gap is 1.76 eV with the supercell's settings. Unless it is said below, a deep level stays put while those edges move, so its depth changes by that edge's shift.", "The formation energies and levels are from single points in our DFT code with r²SCAN, at the same k-point, on the structures that VASP relaxed: the perfect cell's and the defect's at a charge of +1. The elements' energies are our DFT code's too, as the chemical potentials are. The structures, the spins, the orbitals that decide which states count, the band masses and the changes in the larger supercell are VASP's. So are r²SCAN's own gap and band edges above. In our DFT code, Gd's seven 4f electrons are in the valence, with their spins parallel to any others.", "With r²SCAN, VASP also relaxed the states that are stable or nearly so in a larger supercell, of 175 atoms whose images lie 12.8 Å apart, and corrected them likewise. That changed their energies by −0.07 eV at +1. The results include those changes, while the structures and any other state's energy are the first cell's. Counting from the valence-band top, the first cell alone gave (+1/0) shallow, about 0.029 eV from the conduction-band bottom by a hydrogen-like model.", "The level (+1/0) is shallow: no deeper state of its electron was found by a search that began in PBEsol, and a hydrogen-like model with a calculated band mass of 0.23 free-electron masses binds it by roughly 0.029 eV.", "At a charge of +1, it has 5 O at 2.14 to 2.44 Å, where Zn had 5 O at 1.97 to 2.52 Å.", "These energies put the crystal 22 meV per atom above its competing phases of other formulas, which is within the functional's error, so it is taken as level with them, which narrows the chemical potentials' range or fixes them.", "In VASP the 4f electrons of Gd are held in the core, so any band edge, level or trapping that they would bring is left out. At a charge of −1 the extra electrons spread widely from each of the search's usual starting structures that settled in PBEsol, whose conduction band lies too low. So four distorted starting structures were relaxed again at a k-point where that band lies 1.12 eV higher. None gave a settled structure with those electrons localised in the gap. A DX centre isn't ruled out.", "O₂ is taken as no richer than at 1000 K and 1 bar, and all else is at 0 K. With the Fermi level less than 1.85 eV above the valence-band top its energy is below zero, so it would form until it had pushed the Fermi level back.", "Only the nearest neighbours are listed, so longer bonds may be left out. HSE06 often makes so wide a gap too narrow, by a few tenths of an eV or, in the widest, by over 2 eV, so levels may lie further from one edge or both than is given, and one just inside the true gap may be missed. The edges' error also passes into the formation energies of charged states, and of those with a shallow or localised carrier.", "The functionals r²SCAN and HSE06 agree that this defect can turn positive (a donor level), and that it is stable at a charge of +1 and 0. A level counts here however deep it is, and needn't dope the crystal. Further charges may be stable in each. The one level that can be compared is (+1/0): r²SCAN and HSE06 make it shallow by the same hydrogen-like model, and differ by under 1% of the gap. These results aren't independent: the hybrid starts from r²SCAN's structures and spins and tries no other charge, and r²SCAN takes HSE06's band edges. The defect wasn't calculated in DD-RSH-CAM. The programs differ too, since r²SCAN's energies are our DFT code's and a hybrid's are VASP's, which can account for part of any disagreement."]}, "run_times": {"this_property": ["Our DFT code, r²SCAN single point, 3 runs: from 4 s (7 atoms, 121 k-points) to 23 s (63 atoms, 1 k-point, spin-polarised, charged cell) on 4 vCPUs, summing to 41 s.", "Our DFT code, HSE06 single point with band energies (7 atoms, 121 k-points, bands at 3 k-points): 31 s on 16 vCPUs (AMD EPYC).", "Our DFT code, r²SCAN single point with band energies (7 atoms, 432 k-points, bands at 4 k-points): 5 s on 4 vCPUs (AMD EPYC).", "Our DFT code, r²SCAN DFPT Γ-point phonons, permittivity and Born charges with their ground state (7 atoms, 256 k-points, further k-points of its own for the field's response): 15 s on 16 vCPUs (AMD EPYC).", "pydefect, finite-size charge corrections, 11 runs: 2 to 4 s each on 4 vCPUs (Intel Xeon), summing to 26 s.", "Its runs, timed or not, include those on the perfect crystal, and any on an element, but not those behind its hull of competing phases."]}}